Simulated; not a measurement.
{"formula": "Fe5B2As", "space_group": "I4/mcm", "property": "magnetic ground state among collinear orders", "method": {"name": "r²SCAN", "program": "dft", "known_error": "On metals of V to Ni other than oxides and halides in our tests, it told rightly whether a magnet has a net moment or is an antiferromagnet in 82 of 96, made strong magnets' net moments 14% too large on average, and gave moments to 13 of 22 that have no magnetic order. Its competing phases and elements may have used any of our builds. Put on one zero, their energies agreed within 0.13 meV per atom in nine of ten, but about one magnetic run in fifty ended in another state."}, "notes": ["The moments are spins alone, and a site's is that within a sphere whose radius is about 0.4 of its atom's shortest bond.", "A label such as Fe1 counts that element's sites, in the structure's order.", "r²SCAN puts the magnetic metals Cr, Fe and Co too low in energy beside many of their compounds, so one that has been made can seem unstable, most of all where that element is among its competing phases.", "Plain r²SCAN's moments in the antiferromagnetic metals that we tested were about right where the measured ones are large, but 1 to 2 μB too high where those are about 2 μB or less. Plain r²SCAN also gives moments, small or large, to many metals that have no magnetic order."], "caution": "Some of these results are doubtful; see the notes after them.", "structure": {"cell": {"a": 5.545, "c": 10.744}, "sites": [["Fe", "4c", 0, 0, 0], ["Fe", "16l", 0.1679, 0.6679, 0.131], ["B", "8h", 0.3841, 0.8841, 0], ["As", "4a", 0, 0, 0.25]], "relaxed_in": "r²SCAN", "starting_structure": "a guess, made by putting other elements into another crystal's structure, and relaxing or resizing it with learned potentials"}, "values": {"magnetic_order": "antiferromagnetic", "kind_of_order_is_decided_in_this_method": false, "net_moment_μB_per_formula_unit": 0.0, "site_moments_μB": {"Fe1": [2.66, -2.66], "Fe2": [2.21, -2.21], "B": [0.09, -0.09]}, "list_of_orders": [{"order": "parallel spins", "energy_meV_per_magnetic_atom": 0}, {"order": "the ground state's order (spins opposed in none of the Fe1–Fe2 pairs at 2.50 Å, none of the Fe2–Fe2 pairs at 2.66 Å and all of the bridged Fe2–Fe2 pairs at 2.80 Å)", "energy_meV_per_magnetic_atom": 1.8}, {"order": "spins opposed in 1/8 of the Fe1–Fe2 pairs at 2.50 Å, 1/4 of the Fe2–Fe2 pairs at 2.66 Å and 1/4 of the bridged Fe2–Fe2 pairs at 2.80 Å", "energy_meV_per_magnetic_atom": 53}, {"order": "spins opposed in all of the Fe1–Fe2 pairs at 2.50 Å, none of the Fe2–Fe2 pairs at 2.66 Å and none of the bridged Fe2–Fe2 pairs at 2.80 Å", "energy_meV_per_magnetic_atom": 252}]}, "ground_state": {"method": "r²SCAN", "program": "dft", "energy_above_hull_meV_per_atom": 52}, "notes_on_the_results": {"notes": ["By their coarse meshes of k-points, the list's energies can be several meV off.", "The magnetic order is undecided, since the lowest states are too close to rank with confidence. One of them has a net moment of 11.3 μB per formula unit, and the values are for another. Spins are parallel out to 2.82 Å, and opposed in all of the Fe2–Fe2 pairs at 2.86 Å and in none at 2.92 Å. The spins form (001) layers 1.4 to 2.6 Å apart, three up and three down.", "This is the lowest state found from 71 collinear starts. The list's distances and energies, per Fe, are from rougher runs with fewer k-points, on the structure relaxed from parallel spins. With the two compared states relaxed and with the full k-points, this state lies 0.7 meV per Fe below parallel spins. The list leaves out further states, from +77 up."]}}